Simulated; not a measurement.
{"formula": "As2TeSe2", "space_group": "C2/m", "property": "dielectric response", "method": {"name": "r²SCAN perturbation theory for the field, and r²SCAN+rVV10 finite displacements for the vibrations, at 0 K", "program": "dft", "known_error": "In our tests against measurements, in r²SCAN, electronic permittivities of main-group and closed-shell compounds were typically 4% too high (65 crystals), and static ones over 40 were from 6 to 130% too high, the largest worst (8, mostly measured at room temperature)."}, "notes": ["In our tests on crystals that have gaps under 1.5 eV and no Pb or Bi, the electronic permittivity was up to 40% off.", "The indices and the reflectance, at normal incidence, hold well below the gap and above the vibrations, and the polarisability is by Clausius and Mossotti's relation. A single permittivity is a mean over directions, and the single index and the reflectance follow from the mean electronic permittivity. The principal indices are listed lowest first, and the birefringence is their spread.", "Tensors have x along a and y in the plane of a and b, and a Born tensor is that of the atom at its site's listed position, with a row for each direction of the field. An element's sites are numbered in the structure's order.", "The listed frequencies are harmonic, at Γ and transverse, with each degenerate set given once. Stability away from Γ wasn't calculated.", "The values leave out spin–orbit coupling.", "The remaining notes are on the crystal's structure and ground state.", "Without spin–orbit coupling, a narrow gap in r²SCAN+rVV10 of a compound of Sb, Te, Hg or Tl can be too wide as well as too narrow."], "structure": {"cell": {"a": 14.326, "b": 3.842, "c": 9.509, "beta": 94.85}, "sites": [["As", "4i", 0.1178, 0, 0.4333], ["As", "4i", 0.2952, 0, 0.8632], ["Te", "4i", 0.4737, 0, 0.7212], ["Se", "4i", 0.1373, 0, 0.9653], ["Se", "4i", 0.2662, 0, 0.3298]], "relaxed_in": "r²SCAN+rVV10", "starting_structure": "a calculated one, made by putting other elements into a structure from the Materials Project or the Crystallography Open Database and relaxing it with the learned potential PET-OMat"}, "values": {"static_permittivity": 74.0, "electronic_permittivity": 17.6, "ionic_permittivity": 56.4, "refractive_index": 4.19, "principal_refractive_indices": [3.554, 4.314, 4.64], "birefringence": 1.085, "reflectance_below_the_gap": 0.378, "electronic_polarisability_Å3_per_formula_unit": 26.4, "static_permittivity_tensor": [[16.6, 0, -3.0], [0, 158, 0], [-3.0, 0, 47.1]], "electronic_permittivity_tensor": [[12.7, 0, -0.7], [0, 21.5, 0], [-0.7, 0, 18.5]], "born_charges_e": [{"site": "As1", "mean": 2.29, "tensor": [[1.43, 0, -0.26], [0, 2.35, 0], [0.57, 0, 3.1]]}, {"site": "As2", "mean": 5.18, "tensor": [[2.59, 0, -1.14], [0, 7.83, 0], [-2.17, 0, 5.14]]}, {"site": "Te", "mean": -1.33, "tensor": [[-1.09, 0, 0.96], [0, -1.28, 0], [1.22, 0, -1.61]]}, {"site": "Se1", "mean": -3.1, "tensor": [[-1.98, 0, 0.42], [0, -4.34, 0], [0.97, 0, -2.98]]}, {"site": "Se2", "mean": -3.05, "tensor": [[-0.94, 0, 0.02], [0, -4.56, 0], [-0.59, 0, -3.65]]}], "infrared_active_frequencies_cm-1": [43, 52, 75, 93, 112, 138, 140, 167, 174, 207, 235, 239], "permittivity_that_each_adds": [3.57, 31.1, 13.6, 2.23, 1.46, 2.05, 0.51, 0.27, 1.21, 0.02, 0.17, 0.13], "other_optical_frequencies_cm-1": [39, 48, 56, 77, 80, 85, 104, 128, 148, 149, 166, 167, 208, 217, 241], "highest_polar_longitudinal_frequency_cm-1": 246}, "ground_state": {"method": "r²SCAN+rVV10", "program": "dft", "energy_above_hull_meV_per_atom": 2, "magnetic_order": "none"}, "notes_on_the_results": {"notes": ["Of the 56.4 that the ions add to the mean permittivity, 31.1 comes from the vibration at 52 cm⁻¹ (kinetic energy 80% As and 14% Te) and 13.6 from that at 75 cm⁻¹ (63% Se, 24% Te and 13% As). The lowest vibration that adds 0.1 or more is at 43 cm⁻¹ (39% Se, 32% Te and 29% As), and adds 3.57. The polar vibrations' mean frequency, weighted by what each adds and taken over inverse squares, is 58 cm⁻¹.", "The lowest optical vibration's kinetic energy is 49% Te, 36% As and 15% Se, and the highest one's 60% As and 38% Se.", "The structure's symmetry forbids piezoelectricity."]}, "run_times": {"this_property": ["r²SCAN+rVV10 finite-difference Γ-point phonons with their ground state, 2 runs (10 atoms): 4.8 min (108 k-points) and 11 min (432 k-points) on 16 vCPUs (AMD EPYC).", "r²SCAN DFPT permittivity and Born charges with their ground state (10 atoms, 108 k-points, 720-point k-mesh for the field's response in a reduced basis): 5.5 min on 16 vCPUs (AMD EPYC).", "r²SCAN DFPT permittivity and Born charges with their ground state (10 atoms, 432 k-points, 3,360-point k-mesh for the field's response in a reduced basis): 23 min on 32 vCPUs (AMD EPYC).", "Together these used 18 vCPU-hours."]}}